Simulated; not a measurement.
{"formula": "Cu10Mn2Sb4S13", "space_group": "I-42m", "property": "magnetic ground state among collinear orders", "method": {"name": "r²SCAN", "program": "dft", "known_error": "On insulators without a U in our tests, it told rightly whether a magnet has a net moment or is an antiferromagnet in 124 of 135, missed measured ordered moments by 0.4 μB on average, and gave an order to 9 of 22 that really have none. Its competing phases and elements may have used any of our builds. Put on one zero, their energies agreed within 0.13 meV per atom in nine of ten, but about one magnetic run in fifty ended in another state."}, "notes": ["The moments are spins alone, and a site's is that within a sphere whose radius is about 0.4 of its atom's shortest bond.", "The values with spin–orbit coupling rest on a further run, with no atom moved and the spins started along c. All the others leave it out."], "caution": "Some of these results are doubtful; see the notes after them.", "values": {"magnetic_order": "antiferromagnetic", "kind_of_order_is_decided_in_this_method": true, "net_moment_μB_per_formula_unit": 0.0, "site_moments_μB": {"Mn": [4.05, -4.05]}, "with_spin_orbit": {"sizes_of_spin_moments_μB": {"Mn": 4.05}}, "without_it_on_the_same_k_points": {"sizes_of_spin_moments_μB": {"Mn": 4.05}}, "list_of_orders": [{"order": "the ground state's order (spins opposed in all of the Mn–Mn pairs at 4.81 Å, all at 5.82 Å and all at 7.29 Å)", "energy_meV_per_magnetic_atom": -35}, {"order": "spins opposed in all of the Mn–Mn pairs at 4.81 Å, none at 5.82 Å and half at 7.29 Å", "energy_meV_per_magnetic_atom": -27}, {"order": "spins opposed in all of the Mn–Mn pairs at 4.81 Å, all at 5.82 Å and half at 7.29 Å", "energy_meV_per_magnetic_atom": -25}, {"order": "spins opposed in none of the Mn–Mn pairs at 4.81 Å, none at 5.82 Å and all at 7.29 Å", "energy_meV_per_magnetic_atom": -19.7}, {"order": "parallel spins", "energy_meV_per_magnetic_atom": 0}]}, "structure": {"cell": {"a": 10.282, "c": 10.609}, "sites": [["Cu", "4d", 0, 0.5, 0.25], ["Cu", "8f", 0.2226, 0, 0], ["Cu", "8g", 0.2558, 0, 0.5], ["Mn", "4e", 0, 0, 0.2252], ["Sb", "8i", 0.228, 0.228, 0.2394], ["S", "2a", 0, 0, 0], ["S", "8i", 0.1218, 0.1218, 0.6281], ["S", "16j", 0.1125, 0.3642, 0.8836]], "relaxed_in": "r²SCAN", "starting_structure": "a calculated one from the Materials Project"}, "ground_state": {"method": "r²SCAN", "program": "dft", "energy_above_hull_meV_per_atom": 47}, "notes_on_the_results": {"notes": ["By their coarse meshes of k-points, the list's energies can be several meV off.", "Spins are opposed in all of the Mn–Mn pairs at 4.78 Å and in all at 5.83 Å. The spins form alternating (101) layers, 3.3 to 4.1 Å apart. The pairs that S bridges at over 140° are Mn–S–Mn at 4.78 Å (180°), all opposed.", "This is the lowest state found from eight collinear starts. The list's distances and energies, per Mn, are from rougher runs with fewer k-points, on the structure relaxed from parallel spins. With the two compared states relaxed and with the full k-points, this state lies 36 meV per Mn below parallel spins. The list leaves out further states, from −15.6 up.", "Without a U, the gap in r²SCAN of a compound with moments on an open d shell can be several times too narrow."]}}